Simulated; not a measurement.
{"formula": "Mg7Si4O14(OH)2", "space_group": "C2", "property": "relaxed structure and ground state", "method": {"name": "PBE", "program": "dft", "in_general": "The crystal is relaxed with density functional theory in a plane-wave PAW code, using PBE, a GGA functional, with spin. DFT starts from a learned potential's guess (PET-MAD or PET-OMat) where that lies near the starting structure, and from the starting structure too where the guess goes far. A few collinear magnetic orders are tried wherever a moment survives, and the relaxation keeps the starting symmetry unless such an order lowers it. All this is at 0 K, for perfectly ordered crystals, without zero-point energy, spin–orbit coupling, a Hubbard U or long-range dispersion forces.", "caveats": ["Real hydrous wadsleyite has its Mg vacancies mostly on one site, at random, with H on the O beside them. This is an ordered model of it."]}, "values": {"volume_Å3_per_atom": 9.63, "density_g_per_cm3": 3.21, "formation_energy_eV_per_atom": -2.579, "band_gap_eV": 4.3, "least_direct_gap_eV": 4.3, "magnetic_order": "none"}, "structure": {"cell": {"a": 10.332, "b": 11.735, "c": 5.727, "beta": 126.46}, "sites": [["Mg", "2a", 0, 0, 0], ["Mg", "2a", 0, 0.2697, 0], ["Mg", "2b", 0, -0.0091, 0.5], ["Mg", "4c", 0.2201, 0.6348, 0.9796], ["Mg", "4c", 0.2253, 0.3787, -0.0564], ["H", "4c", 0.0674, 0.1674, 0.411], ["Si", "4c", 0.1378, 0.5061, 0.3819], ["Si", "4c", 0.1353, 0.7615, 0.3905], ["O", "4c", 0.0115, 0.4016, 0.2521], ["O", "4c", 0.0056, 0.8687, 0.2542], ["O", "4c", 0.0191, 0.1284, 0.7691], ["O", "4c", 0.0359, 0.6335, 0.2887], ["O", "4c", 0.2489, 0.5078, 0.2594], ["O", "4c", 0.2512, 0.5092, 0.7434], ["O", "4c", 0.2424, 0.7546, 0.2667], ["O", "4c", 0.2482, 0.7604, 0.7514]], "relaxed_in": "PBE", "starting_structure": "a guess, made by putting two H in place of one Mg in eight in wadsleyite from the Crystallography Open Database", "before_relaxation": {"space_group": "C2", "cell": {"a": 10.033, "b": 11.438, "c": 5.7, "beta": 124.62}, "sites": [["Mg", "2a", 0, 0, 0], ["Mg", "2a", 0, 0.245, 0], ["Mg", "2b", 0, 0, 0.5], ["Mg", "4c", 0.2203, 0.6225, 0.9703], ["Mg", "4c", 0.25, 0.3725, 0], ["H", "4c", 0.0591, 0.1629, 0.3849], ["Si", "4c", 0.1331, 0.4923, 0.3831], ["Si", "4c", 0.1331, 0.7527, 0.3831], ["O", "4c", 0.0054, 0.3827, 0.2554], ["O", "4c", 0.0054, 0.8623, 0.2554], ["O", "4c", 0.0331, 0.1225, 0.7831], ["O", "4c", 0.0331, 0.6225, 0.2831], ["O", "4c", 0.2425, 0.4951, 0.2538], ["O", "4c", 0.2425, 0.4951, 0.7312], ["O", "4c", 0.2425, 0.7499, 0.2538], ["O", "4c", 0.2425, 0.7499, 0.7312]]}}, "notes_on_the_results": {"notes": ["Relaxed Mg₇Si₄O₁₄(OH)₂: space group C2, 29 atoms in the primitive cell, 9.63 Å³ per atom, 3.21 g/cm³", "Neighbours: Mg1 and Mg3 have 6 O at 2.03 to 2.16 Å [MgO₆ octahedron, angles 82 to 98°]. Mg2, Mg4 and Mg5 have 6 O at 2.01 to 2.33 Å [MgO₆ octahedron, uneven bonds, angles 79 to 110°]. H has 1 O at 0.99 Å, and faces 1 O at 2.00 Å (O–H···O 169°). Si1 and Si2 have 4 O at 1.61 to 1.72 Å [SiO₄ tetrahedron, angles 102 to 114°]. O1 and O7 have 1 Si at 1.61 to 1.63 Å and 2 Mg at 2.01 to 2.07 Å. O2, O5, O6 and O8 have 1 Si at 1.66 to 1.67 Å and 3 Mg at 2.02 to 2.33 Å. O3 has 1 H at 0.99 Å and 4 Mg at 2.09 to 2.20 Å. O4 has 2 Si at 1.71 and 1.72 Å (122° apart) and 1 Mg at 2.13 Å. The shortest Mg–Mg distance is 2.84 Å, Si–Si 3.00 Å and Mg–Si 3.15 Å.", "DFT ends in this structure both from the starting structure and from a learned potential's guess.", "Formation energy: −2.579 eV per atom, from hcp Mg (space group P6_3/mmc), H₂ molecules, Si (space group Fd-3m) and O₂ molecules.", "Magnetism: no moments survive from a start with parallel spins.", "Band gap (PBE): 4.30 eV, direct, at Γ."]}, "run_times": {"this_calculation": ["The learned potential PET-MAD, first guess at the structure, which DFT may not use (29 atoms): 25 s on 4 vCPUs (AMD EPYC).", "PBE single point, 2 runs (29 atoms, 36 k-points, spin-polarised): 31 s each on 4 vCPUs (Intel Xeon).", "PBE single point (29 atoms, 168 k-points): 20 s on 16 vCPUs (AMD EPYC).", "PBE relaxation (29 atoms, 36 k-points, 6 steps): 14 s on 16 vCPUs (Intel Xeon).", "PBE relaxation (29 atoms, 24 k-points, 7 steps): 12 s on 4 vCPUs (AMD EPYC).", "PBE single point with band energies (29 atoms, 36 k-points, bands at 65 k-points): 15 s on 16 vCPUs (AMD EPYC).", "PBE single point with band energies (29 atoms, 36 k-points, bands at 23 k-points): 26 s on 4 vCPUs (Intel Xeon).", "Together these used 21 vCPU-minutes."]}}